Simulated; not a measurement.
{"defect": "a vacancy of O", "place": "1.6 Å into the amorphous SiO₂ from interface 3, the second interface of SiO₂ with HfO₂", "stack": "HfO₂/SiO₂ on Si(001) (model 2)", "series": ["the O vacancy in a stack of HfO₂/SiO₂ on Si(001) (model 2), by its depth at interface 3, the second interface of SiO₂ with HfO₂"], "model": "The clean cell has 289 atoms and is 10.9 × 10.9 Å in the plane. It repeats 16 Å of Si, 6 Å of amorphous SiO₂, 11 Å of amorphous HfO₂ and 6 Å of amorphous SiO₂, with no vacuum. The cell is a periodic stack of 16 Å of Si(001), at its own r²SCAN lattice in the plane, and 11 Å of amorphous HfO₂, of about 9.3 g/cm³, with 6 Å of amorphous SiO₂ between them on each side. The channel's two faces have 24 Si–O and 4 Si–H bonds, and 2 Si–Si between their own atoms. The film has just enough oxygen to close every shell. The learned potentials NEP89 and PET-MAD melted the film and cooled it over about 160 ps, with restraints that kept the faces' chosen bonds, the layers and a small dipole, and kept it from crystallising. It was chosen from several such quenches for a clean gap and a weak field in the channel, in r²SCAN. r²SCAN made and undid 48 defects in it, to let it settle, and relaxed its atoms and its period. A real interface has many local structures, and this is only one model. The disorder of so small a cell leaves a built-in field of about 0.6 V/nm in the film, in HSE06, which shifts its levels with depth.", "method": "Plane-wave PAW DFT in our DFT code, with waves that fade out about a cutoff of 510 eV and end at 561, the one k-point (¼, ¼, ¼) and 0.01 eV of Gaussian smearing. The meta-GGA r²SCAN and the screened hybrid HSE06 each relaxed all the atoms, at a fixed lattice. The learned potential PET-MAD, which knows no charge, relaxed 50 starts near this site and proposed 17 forms. Rough neutral single points, and then the relaxed states' orbitals, suggested which charges could be stable with the Fermi level between about -1.6 and 2.7 eV on HSE06's scale below. No charge past ±4 was tried, nor past ±2 in a cell that differs from the clean one only by an O atom or an added H. r²SCAN relaxed the likeliest forms, and some that were built by rule, with the charge +2, +1 or 0. In each charge that it held, it also relaxed any new form among the lowest two that another learned potential found from those forms and 32 or more distortions. That search had two rounds, whose starts and forms are counted together, repeats included. The second had more and other distortions, and handed up to twice as many forms to r²SCAN. HSE06 relaxed the lowest of them and further starts, with the charge +2, +1 or 0. Each charge's lowest state was then solved again, in every functional, with a free spin and a search for lower electronic states. A charge counts only if it stays at the defect. Its periodic images are removed by this study's own solution of Komsa and Pasquarello's model, with a Gaussian charge and a fitted dipole between layers of calculated permittivity, lined up at the far atoms. As a check, HSE06 relaxed each state again in a cell of twice the area, without that search. A layer's band edges are calculated apart, in the same functional on a k-mesh, and lined up by the potential at its inner atoms. They are the bulk material's, and lack a thin layer's confinement, though a monolayer's are those of the lone sheet. A crystal's have r²SCAN's shift from spin–orbit coupling, which nothing else has, and a glass's lie in the tails of its bands. No energy has vibrations or temperature.", "known_errors": "Against 10 measured levels of dangling bonds at Si and SiC under SiO₂, HSE06 was 0.58 eV off on average (28% of the gap). That failed our check, as it did no better between like cases than predicting no change. On Si its +1/0 levels were on average 0.31 eV too low (28%), and its 0/−1 levels 0.13 eV too high (12%). On SiC those of a C adatom over a second-layer C, which may not be the measured centre, were 2.01 eV too high (62%). Against 46 measured levels of main-group defects in bulk crystals, placed in the middle of such stacks' channels, HSE06 gave a value for 43, and was 0.13 eV off on average (7% of the gap). That missed our marks, but beat predicting no change between like cases. Against 24 measured levels of transition metals placed likewise, HSE06 was 0.18 eV off on average (13% of the gap). That passed our check. Against 9 measured levels in insulators, which are less surely assigned, HSE06 gave a value for 7, and was 0.54 eV off on average (8% of the insulator's calculated gap), mostly too low. That missed our marks, but beat predicting no change between like cases. Against 36 measured valence offsets at insulators, HSE06 was 0.73 eV off on average (36% of their size), mostly too low. That missed our marks, but beat predicting no change between like cases. HSE06's isotropic hyperfine couplings were a median of 22% from 9 measured ones. That missed our marks, but beat predicting no change between like cases. This stack's HSE06 barrier for holes from Si into amorphous SiO₂, as a mean over its interfaces, is 0.63 eV (14%) under the median of 4 laboratories' measurements. This stack's HSE06 barrier for holes from amorphous HfO₂ into amorphous SiO₂, as a mean over its interfaces, is 0.32 eV (32%) under the median of 2 laboratories' measurements. This stack's HSE06 barrier for electrons from the valence edge of Si into amorphous SiO₂, as a mean over its interfaces, is 0.60 eV (14%) under the median of 2 laboratories' measurements. A 4×4 k-mesh moved r²SCAN's formation energies of seven defects by up to 0.03 eV (about 1%) in a stack on Si that is 12 Å wide, and a Si vacancy's by 0.18 eV (about 5%) in one of 11 Å. The search for forms had one round unless the method says two, and it can miss a lower one, above all in a glass. After one round, a harder search put some charge over 0.1 eV lower in r²SCAN in 18 of 70 random defects, by 0.55 eV on average (19% of those formation energies) and up to 1.3. After two, a third round did so in 8 of 50 others, by 0.47 eV on average (23% of those formation energies) and up to 1.0. A state with fewer than two unpaired electrons had our DFT code's light search for lower electronic states, and its standard one lowered none of 180 such states. In 139 defects, VASP's r²SCAN levels on the same structures differed by 0.02 eV on average (0.8% of the first layer's HSE06 gap).", "notes": ["In HSE06's charge +2 every held start rebonded, so that the defect left the site at which it was made, or spread into the glass. A level to a charge that stayed includes that rearrangement, which needn't be undone when the carrier returns.", "A cell of twice the area moves HSE06's energy of charge +2 by +0.18 eV, so the values aren't converged to better than that.", "The defect may have further levels in its own layer's wider gap, since a charge whose orbital lies in the bands of Si can't be kept on it here.", "At a level outside the gap of Si, one of the two charges would in time give its carrier to those bands. It stays at the defect here, since this thin cell's gap is wider or its own atoms hold it."], "conventions": "Edges, levels and orbitals count from each functional's own valence edge of Si, where that layer comes nearest to the defect. A formation energy has the Fermi level there, and exchanges atoms with O₂ molecules. Atoms keep their numbers in the clean stack. The near atoms' places count from the defect's centre, with z across the layers. Each is at its periodic image nearest that, so a bond may cross the cell's edge. An IAO charge is an atom's charge in our DFT code's intrinsic atomic orbitals. A distortion includes any shift of whole layers against each other, which so small a cell can exaggerate.", "the_site_in_the_clean_stack_in_HSE06": {"atoms": [{"atom": "O272", "bonds_angstrom": ["Si 1.681", "Si 1.695", "Hf 2.385"], "bond_angles_degrees": [93.9, 124.5, 128.0], "iao_charge": -0.89}], "distances_between_its_neighbours_angstrom": [2.99, 3.02, 3.67]}, "band_edges_eV": {"HSE06": {"Si": {"valence": 0.0, "conduction": 1.13}, "amorphous HfO₂": {"valence": -2.75, "conduction": 2.81}, "amorphous SiO₂": {"valence": -3.62, "conduction": 3.85}}, "HISS": {"Si": {"valence": 0.0, "conduction": 1.41}, "amorphous HfO₂": {"valence": -3.12, "conduction": 3.23}, "amorphous SiO₂": {"valence": -4.12, "conduction": 4.42}}, "TASK": {"Si": {"valence": 0.0, "conduction": 1.0}, "amorphous HfO₂": {"valence": -2.51, "conduction": 2.81}, "amorphous SiO₂": {"valence": -3.38, "conduction": 5.11}}, "r²SCAN": {"Si": {"valence": 0.0, "conduction": 0.76}, "amorphous HfO₂": {"valence": -2.27, "conduction": 2.17}, "amorphous SiO₂": {"valence": -3.04, "conduction": 3.32}}, "G₀W₀ from HSE06, in the bulk crystal, on HSE06's scale, with no like correction to the defect's levels": {"known_error": "G₀W₀'s edges aren't shown to be better than the hybrids'. It has no vertex terms or vibrations, its gap of Si is 1.41 eV, or 26% over the 1.12 measured at room temperature, and a start from r²SCAN made seven crystals' gaps 6 to 15% narrower.", "Si": {"valence": -0.55, "conduction": 0.86}}}, "lowest held charges as the Fermi level rises through the gap of Si": {"HSE06": ["0"], "HISS": ["0"], "TASK": ["0"], "r²SCAN": ["0"]}, "charge_transition_levels": [{"charges": "+2/+1", "eV": {"HSE06": 1.2, "HISS": 1.26, "TASK": 1.22, "r²SCAN": 0.85}, "against Si": {"over the conduction edge": ["HSE06", "TASK", "r²SCAN"], "in the gap": ["HISS"]}, "in_HSE06": {"both_charges_can_be_the_lowest": false, "mass_weighted_distortion_angstrom_root_u": 22.2, "that without the shift of the whole Si against the rest": 18.5, "note": "The two charges differ in their bonds, so the distortion and any relaxation energy include that rebonding, which may have a barrier.", "from the edges of Si, eV": {"over_valence": 1.2, "under_conduction": -0.07}, "from the edges of amorphous HfO₂, eV": {"over_valence": 3.94, "under_conduction": 1.61}, "from the edges of amorphous SiO₂, eV": {"over_valence": 4.81, "under_conduction": 2.66}, "eV in a cell of twice the area": 1.04}}, {"charges": "+2/0", "eV": {"HSE06": -0.29, "HISS": -0.16, "TASK": -0.49, "r²SCAN": -0.56}, "against Si": {"under the valence edge": ["HSE06", "HISS", "TASK", "r²SCAN"]}, "in_HSE06": {"both_charges_can_be_the_lowest": true, "mass_weighted_distortion_angstrom_root_u": 22.2, "that without the shift of the whole Si against the rest": 19.1, "note": "The two charges differ in their bonds, so the distortion and any relaxation energy include that rebonding, which may have a barrier.", "from the edges of Si, eV": {"over_valence": -0.29, "under_conduction": 1.41}, "from the edges of amorphous HfO₂, eV": {"over_valence": 2.46, "under_conduction": 3.09}, "from the edges of amorphous SiO₂, eV": {"over_valence": 3.33, "under_conduction": 4.14}, "eV in a cell of twice the area": -0.37}}, {"charges": "+1/0", "eV": {"HSE06": -1.77, "HISS": -1.58, "TASK": -2.21, "r²SCAN": -1.96}, "against Si": {"under the valence edge": ["HSE06", "HISS", "TASK", "r²SCAN"]}, "in_HSE06": {"both_charges_can_be_the_lowest": false, "mass_weighted_distortion_angstrom_root_u": 8.9, "note": "The two charges differ in their bonds, so the distortion and any relaxation energy include that rebonding, which may have a barrier.", "from the edges of Si, eV": {"over_valence": -1.77, "under_conduction": 2.89}, "from the edges of amorphous HfO₂, eV": {"over_valence": 0.98, "under_conduction": 4.57}, "from the edges of amorphous SiO₂, eV": {"over_valence": 1.85, "under_conduction": 5.62}, "at the fixed atoms of charge +1": {"vertical_level_eV": 1.36, "relaxation_energy_eV": 3.12}, "eV in a cell of twice the area": -1.77}}], "charge_states": [{"charge": "+2", "formation_energy_eV": {"HSE06": 6.24, "HISS": 6.39, "r²SCAN": 7.05}, "in_HSE06": {"net_spin_moment_mu_B": 0, "atoms": [{"atom": "Si247", "bonds_angstrom": {"O124": 1.584, "O181": 1.59, "O159": 1.624, "O113": 1.82}, "bond_angles_degrees": [85.6, 106.2, 111.2, 117.0, 117.9, 118.3], "iao_charge": 1.82, "iao_charge_in_the_clean_stack": 1.83}, {"atom": "Si286", "bonds_angstrom": {"O262": 1.591, "O151": 1.596, "O167": 1.631, "O282": 1.761}, "bond_angles_degrees": [87.8, 101.7, 110.6, 113.8, 118.7, 122.7], "iao_charge": 1.81, "iao_charge_in_the_clean_stack": 1.79}, {"atom": "Hf183", "bonds_angstrom": {"O195": 1.941, "O262": 1.971, "O139": 1.986, "O121": 2.047, "O193": 2.093}, "iao_charge": 1.61, "iao_charge_in_the_clean_stack": 1.64}, {"atom": "Hf125", "bonds_angstrom": {"O156": 1.979, "O171": 1.998, "O192": 2.108, "O143": 2.12, "O186": 2.156, "O137": 2.162}, "iao_charge": 1.54, "iao_charge_in_the_clean_stack": 1.54}, {"atom": "O174", "bonds_angstrom": {"Si273": 1.626, "Hf269": 2.119}, "bond_angles_degrees": [141.7], "iao_charge": -0.9, "iao_charge_in_the_clean_stack": -0.91}, {"atom": "Hf150", "bonds_angstrom": {"O274": 1.969, "O234": 2.009, "O224": 2.02, "O154": 2.139, "O265": 2.167}, "iao_charge": 1.62, "iao_charge_in_the_clean_stack": 1.61}, {"atom": "O207", "bonds_angstrom": {"Hf213": 1.972, "Hf172": 2.204, "Hf267": 2.418}, "bond_angles_degrees": [86.1, 107.8, 152.4], "iao_charge": -0.79, "iao_charge_in_the_clean_stack": -0.84}, {"atom": "Hf158", "bonds_angstrom": {"O129": 1.986, "O185": 2.065, "O202": 2.066, "O234": 2.116, "O263": 2.131, "O274": 2.25}, "iao_charge": 1.57, "iao_charge_in_the_clean_stack": 1.55}], "distances_across_the_defect_angstrom": {"Si286–Hf183": 3.37, "Si247–Si286": 4.19, "Si247–Hf183": 4.92}, "new_bonds_angstrom": {"O113–Si247": 1.82, "O282–Si286": 1.76}, "broken_bonds_angstrom": {"Hf125–O174": 2.85, "Hf150–O207": 3.22, "Hf158–O207": 2.86, "O186–Hf237": 2.9, "Hf213–O262": 3.79}, "largest_move_of_a_host_atom_angstrom": {"within 5 Å": 1.88, "beyond": 0.82}, "included_correction_for_periodic_images_eV": -0.09, "near_atoms_angstrom": {"O262": [-0.02, -0.28, -0.57], "Si286": [0.51, -1.59, 0.17], "Hf183": [-0.12, 0.56, -2.35], "O151": [-0.52, -2.05, 1.3], "O167": [2.07, -1.63, 0.65], "O159": [0.03, 2.39, 1.38], "O181": [-0.7, 0.13, 2.79], "O282": [0.97, -2.61, -1.18], "Si247": [-1.01, 1.63, 2.37], "O195": [-0.76, 2.33, -1.86], "Si155": [-1.2, -1.43, 2.65], "O124": [-2.48, 1.64, 1.77], "Si130": [2.66, -2.19, -0.78], "O121": [-0.1, -1.11, -3.52], "O236": [3.13, -1.02, -1.71], "O139": [1.46, 0.83, -3.53], "O193": [-1.96, 0.55, -3.34], "O264": [1.61, 3.83, -1.01], "Si182": [-3.3, 2.69, 0.83], "Hf213": [0.06, -3.12, -3.09], "O113": [-0.58, 2.93, 3.58], "Hf172": [1.36, -0.68, -5.03], "O202": [1.12, 3.56, -3.87], "O207": [1.04, -2.84, -4.78], "O263": [0.52, -5.02, -3.22], "O224": [-1.42, -2.49, -6.46], "O129": [2.93, -4.7, -4.76], "Hf158": [1.23, 5.21, -5.11], "O185": [2.3, 3.77, -6.13], "Hf267": [2.96, -3.13, -6.21], "O234": [-0.75, -5.3, -5.74], "O274": [1.4, -4.4, -6.96], "Hf150": [-0.51, -4.07, -7.32], "O171": [4.3, -0.52, -8.0], "O137": [-4.23, -2.87, -7.74], "O156": [4.1, -3.33, -7.91], "O265": [-1.61, -3.21, -8.97], "O143": [-4.16, -0.65, -9.05], "O154": [-0.88, 5.26, -8.74], "Hf125": [5.12, -2.04, -9.01], "O186": [-4.7, -3.59, -10.06], "O192": [4.38, -1.15, -10.78], "O174": [3.56, -3.61, -10.81], "Hf269": [3.3, 5.17, -10.78], "Si273": [4.02, -2.39, -11.79]}}, "change of HSE06's formation energy in a cell of twice the area, eV": 0.18}, {"charge": "+1", "formation_energy_eV": {"HSE06": 7.44, "HISS": 7.65, "r²SCAN": 7.9}, "in_HSE06": {"net_spin_moment_mu_B": 1, "atoms": [{"atom": "Si247", "bonds_angstrom": {"O159": 1.582, "O124": 1.591, "O181": 1.628, "O151": 1.797}, "bond_angles_degrees": [84.2, 105.9, 113.0, 114.7, 117.3, 117.8], "iao_charge": 1.83, "iao_charge_in_the_clean_stack": 1.83}, {"atom": "Si286", "bonds_angstrom": {"O262": 1.598, "O167": 1.616, "O151": 1.742}, "bond_angles_degrees": [97.5, 112.6, 112.8], "iao_charge": 1.38, "iao_charge_in_the_clean_stack": 1.79}, {"atom": "Hf183", "bonds_angstrom": {"O262": 1.945, "O195": 1.966, "O139": 1.983, "O193": 2.056, "O121": 2.076}, "iao_charge": 1.59, "iao_charge_in_the_clean_stack": 1.64}, {"atom": "Hf213", "bonds_angstrom": {"O282": 1.949, "O263": 1.967, "O177": 2.003, "O207": 2.026, "O121": 2.081}, "iao_charge": 1.55, "iao_charge_in_the_clean_stack": 1.57}, {"atom": "O262", "bonds_angstrom": {"Si286": 1.598, "Hf183": 1.945}, "bond_angles_degrees": [163.5], "iao_charge": -0.84, "iao_charge_in_the_clean_stack": -0.88}], "distances_across_the_defect_angstrom": {"Si247–Si286": 3.27, "Si286–Hf183": 3.51, "Si247–Hf183": 4.47}, "new_bonds_angstrom": {"O151–Si247": 1.8}, "broken_bonds_angstrom": {"Hf213–O262": 3.68}, "largest_move_of_a_host_atom_angstrom": {"within 5 Å": 1.53, "beyond": 0.32}, "hirshfeld_spins": {"Si286": 0.67}, "hyperfine_couplings_MHz": [{"atom": "Si286", "isotope": "Si-29", "isotropic": -1177.9, "principal_values": [-1294.8, -1120.2, -1118.8]}, {"atom": "O151", "isotope": "O-17", "isotropic": -90.0, "principal_values": [-106.8, -81.9, -81.2]}, {"atom": "O167", "isotope": "O-17", "isotropic": -53.6, "principal_values": [-82.7, -39.4, -38.7]}, {"atom": "O262", "isotope": "O-17", "isotropic": -50.8, "principal_values": [-69.1, -42.0, -41.2]}], "localised_orbitals": [{"eV": -1.92, "spin": "up", "filling": 1.0, "share_on_the_near_atoms": 0.54, "largest_shares": {"Si286": 0.34, "O167": 0.07}}, {"eV": 1.35, "spin": "down", "filling": 0.0, "share_on_the_near_atoms": 0.89, "largest_shares": {"Si286": 0.56, "O167": 0.09}}], "included_correction_for_periodic_images_eV": -0.02, "near_atoms_angstrom": {"O262": [-0.27, -0.69, -0.89], "Si286": [0.04, -1.71, 0.3], "O151": [-0.54, -0.73, 1.61], "Si247": [-1.08, 0.98, 1.77], "Hf183": [-0.21, 0.3, -2.56], "O167": [1.62, -2.05, 0.44], "O159": [0.02, 2.11, 1.63], "O124": [-2.32, 1.14, 0.79], "O195": [-0.82, 2.07, -1.96], "Si155": [-1.51, -1.08, 3.03], "Si130": [2.43, -2.41, -0.98], "O236": [3.09, -1.07, -1.55], "O181": [-1.51, 0.54, 3.27], "O282": [1.24, -2.93, -1.95], "O139": [1.41, 0.56, -3.68], "O264": [1.57, 3.58, -1.07], "O121": [-0.19, -1.35, -3.82], "O193": [-2.04, 0.36, -3.5], "Si182": [-3.26, 2.48, 0.52], "Hf213": [0.01, -3.38, -3.39], "O177": [-1.97, -3.1, -3.49], "O207": [0.83, -3.16, -5.23], "O263": [0.4, -5.3, -3.39]}}, "change of HSE06's formation energy in a cell of twice the area, eV": 0.02}, {"charge": "0", "formation_energy_eV": {"HSE06": 5.67, "HISS": 6.07, "r²SCAN": 5.94}, "in_HSE06": {"net_spin_moment_mu_B": 0, "atoms": [{"atom": "Si247", "bonds_angstrom": {"O159": 1.607, "O124": 1.639, "O181": 1.64, "Si286": 2.366}, "bond_angles_degrees": [94.4, 105.6, 106.6, 108.7, 113.9, 125.4], "iao_charge": 1.36, "iao_charge_in_the_clean_stack": 1.83}, {"atom": "Si286", "bonds_angstrom": {"O262": 1.628, "O167": 1.634, "O151": 1.644, "Si247": 2.366}, "bond_angles_degrees": [91.0, 102.0, 106.4, 106.9, 114.5, 135.5], "iao_charge": 1.36, "iao_charge_in_the_clean_stack": 1.79}, {"atom": "Hf183", "bonds_angstrom": {"O262": 1.939, "O195": 1.972, "O139": 2.007, "O193": 2.043, "O121": 2.08}, "iao_charge": 1.59, "iao_charge_in_the_clean_stack": 1.64}, {"atom": "Hf213", "bonds_angstrom": {"O282": 1.926, "O263": 1.972, "O177": 2.016, "O207": 2.057, "O121": 2.079}, "iao_charge": 1.57, "iao_charge_in_the_clean_stack": 1.57}, {"atom": "O262", "bonds_angstrom": {"Si286": 1.628, "Hf183": 1.939}, "bond_angles_degrees": [136.9], "iao_charge": -0.84, "iao_charge_in_the_clean_stack": -0.88}], "distances_across_the_defect_angstrom": {"Si247–Si286": 2.37, "Si286–Hf183": 3.32, "Si247–Hf183": 4.08}, "new_bonds_angstrom": {"Si247–Si286": 2.37}, "broken_bonds_angstrom": {"Hf213–O262": 3.32}, "largest_move_of_a_host_atom_angstrom": {"within 5 Å": 0.91, "beyond": 0.29}, "localised_orbitals": [{"eV": -2.28, "spin": "both", "filling": 1.0, "share_on_the_near_atoms": 0.67, "largest_shares": {"Si247": 0.17, "Si286": 0.17, "O262": 0.09, "O181": 0.07}}], "included_correction_for_periodic_images_eV": -0.02, "near_atoms_angstrom": {"Si286": [0.13, -1.13, 0.43], "O262": [-0.43, -1.01, -1.09], "Si247": [-0.71, 0.85, 1.43], "O167": [1.6, -1.85, 0.33], "O124": [-2.16, 1.14, 0.73], "Hf183": [-0.24, 0.23, -2.57], "O151": [-0.79, -2.06, 1.43], "O159": [0.09, 2.24, 1.56], "O195": [-0.79, 2.02, -1.96], "O181": [-1.04, 0.14, 2.87], "Si155": [-1.42, -1.45, 2.8], "Si130": [2.41, -2.34, -1.01], "O236": [3.08, -1.03, -1.65], "O282": [1.34, -2.96, -2.06], "O139": [1.39, 0.54, -3.69], "Si182": [-3.17, 2.41, 0.54], "O264": [1.61, 3.6, -1.06], "O193": [-2.05, 0.34, -3.52], "O121": [-0.19, -1.37, -3.9], "Hf213": [0.0, -3.38, -3.38], "O177": [-1.99, -3.08, -3.51], "O207": [0.81, -3.22, -5.27], "O263": [0.35, -5.32, -3.38]}}, "change of HSE06's formation energy in a cell of twice the area, eV": 0.02, "higher_forms_without_the_electronic_search": {"r²SCAN": [{"eV_higher": 1.08, "net_spin_moment_mu_B": 0, "new_bonds_angstrom": {"Hf183–Si247": 2.99, "Hf194–O266": 2.46, "O244–Si286": 1.69}, "broken_bonds_angstrom": {"Hf194–O244": 3.15}}, {"eV_higher": 2.15, "net_spin_moment_mu_B": 0, "new_bonds_angstrom": {"O151–Si247": 1.74}, "broken_bonds_angstrom": {"Hf213–O262": 3.55}}]}}], "to_add_to_HSE06's_formation_energies_eV": {"with O from amorphous SiO₂ that is in equilibrium with the element Si": -4.29}, "agreement_of_the_functionals": {"formation_energies_of_one_sign": "3 of 3"}, "run_times": ["r²SCAN relaxation in our DFT code (289 atoms): 183 s on 16 vCPUs (AMD EPYC).", "search of the defect's forms with the learned potential PET-MAD, 2 runs (288 atoms): 349 to 418 s each on 16 vCPUs (AMD EPYC, Intel Xeon).", "r²SCAN single point with a search for lower states in our DFT code (289 atoms): 187 s on 32 vCPUs (AMD EPYC).", "r²SCAN rough single points on the proposed forms in our DFT code, 5 runs (288 atoms): 78 to 353 s each on 16 vCPUs (AMD EPYC 9755, Intel Xeon 6975P-C).", "r²SCAN relaxation in our DFT code, 15 runs (288 to 289 atoms): 15 to 45 s each on one H100.", "relaxations with a learned potential, and not DFT, 5 runs (288 atoms): 9 to 18 s each on one shared H100.", "r²SCAN single point with a search for lower states in our DFT code, 3 runs (288 atoms): 20 to 23 s each on one H100.", "HSE06 relaxation in our DFT code (289 atoms): 627 s on 32 vCPUs (AMD EPYC).", "HSE06 single point with a search for lower states in our DFT code (289 atoms): 73 s on one H200.", "HSE06 relaxation in our DFT code, 6 runs (288 to 577 atoms): 31 to 191 s each on one H100.", "HSE06 single point with a search for lower states in our DFT code, 4 runs (288 atoms): 75 to 196 s each on one H100.", "HISS single point with a search for lower states in our DFT code, 3 runs (288 atoms): 82 to 99 s each on one H100.", "HISS single point with a search for lower states in our DFT code (289 atoms): 122 s on one H200.", "TASK single point with a search for lower states in our DFT code, 3 runs (288 atoms): 20 to 21 s each on one H100.", "TASK single point with a search for lower states in our DFT code (289 atoms): 224 s on 32 vCPUs (AMD EPYC).", "HSE06 relaxation in our DFT code (578 atoms): 91 s on one H200."]}